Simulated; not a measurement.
{"series": "Crystals in Ima2 with 2+4 Ru, 2+4 Si and 2+2+2 X in the primitive cell: Hall coefficients", "what_changes": "the element X, and at times its site or the structure's type", "about": "These values are gathered from the members' own records, and the series may have further members that aren't given here. A pair of members is compared in the methods that have both. The methods disagree on it if two put it in opposite orders, each by more than any stated margin, and it's otherwise too close to tell if one is within that margin. Signs are counted likewise. A percentage is null where the mean size is within the margin. Agreement between methods doesn't show that they're right.", "quantities": [{"quantity": "the mean weak-field Hall coefficient at 295 K, for equal mean free paths, in 1e-10 m³/C", "methods_and_checks": ["Plane-wave PAW DFT, on perfect crystals at zero pressure, some of which may really be disordered, or stable only at another pressure or temperature. The main method is r²SCAN. Every method takes the main one's 0 K lattice. The transport is semiclassical, and the scattering isn't calculated: all states are assumed to have equal paths. The mean is a third of the Hall tensor's trace, and is negative for electrons. Our Hall coefficients missed their lab check, which was fixed beforehand for equal paths. In 15 nonmagnetic compounds at room temperature, two of them silicides and none an aluminide, the main method's differed from the measured ones by a median 59%, with one sign wrong, and 5 of 14 elements' signs were wrong too. For equal times the compounds' differed by 57%, with no sign wrong. With the phonons' own scattering they differed by 39%, with no sign wrong, in the 14 that gave a value. Most of the measurements are of films or were read off figures, and three doubtful ones were left out. Other studies of three of our worst misses, which we looked for only afterwards, differ from those used by up to tenfold and lie nearer to ours, so these figures may overstate our errors up to twofold."], "members": [{"member": "TiRuSi (Ima2)", "note": "In HSE06 the program warned of a possible lower state, with a gap or unpaired spins, though true metals can get that warning too. None was searched for. For a field along at least one axis, the Hall coefficient's sign depends on the scattering. In r²SCAN its bands' parts of the mean Hall coefficient for equal paths nearly cancel, so unequal scattering could change even its sign. In r²SCAN its ρλ differs 3.6-fold between directions, so a polycrystal's Hall coefficient can lie far from this mean.", "r²SCAN": -1.74, "PBEsol": -1.17, "LAK": -2.63, "HSE06": -5.09, "r²SCAN with spin–orbit coupling": -1.79}, {"member": "HfRuSi (Ima2)", "note": "In HSE06 the program warned of a possible lower state, with a gap or unpaired spins, though true metals can get that warning too. None was searched for. In r²SCAN its ρλ differs 5.5-fold between directions, so a polycrystal's Hall coefficient can lie far from this mean.", "r²SCAN": 6.12, "PBEsol": 5.7, "LAK": 5.2, "HSE06": 4.33, "r²SCAN with spin–orbit coupling": 5.57}, {"member": "TaRuSi (Ima2)", "note": "In HSE06 the program warned of a possible lower state, with a gap or unpaired spins, though true metals can get that warning too. None was searched for. In r²SCAN its ρλ differs 4.7-fold between directions, so a polycrystal's Hall coefficient can lie far from this mean.", "r²SCAN": -8.52, "PBEsol": -8.42, "LAK": -8.26, "HSE06": -7.69, "r²SCAN with spin–orbit coupling": -5.47}], "agreement": {"margin": 0.05, "all methods": {"on_each_member's_sign": {"agree": 3, "disagree": 0}, "on_each_pair's_order": {"agree": 3, "disagree": 0}}, "PBEsol against r²SCAN": {"on_each_member's_sign": {"agree": 3, "disagree": 0}, "on_each_pair's_order": {"agree": 3, "disagree": 0}, "mean_difference": 0.0833, "mean_absolute_difference_as_percent_of_the_mean_size": 6.7, "mean_absolute_difference_in_changes_between_members_as_percent_of_their_mean_size": 6.8}, "LAK against r²SCAN": {"on_each_member's_sign": {"agree": 3, "disagree": 0}, "on_each_pair's_order": {"agree": 3, "disagree": 0}, "mean_difference": -0.517, "mean_absolute_difference_as_percent_of_the_mean_size": 12.6, "mean_absolute_difference_in_changes_between_members_as_percent_of_their_mean_size": 8.1}, "HSE06 against r²SCAN": {"on_each_member's_sign": {"agree": 3, "disagree": 0}, "on_each_pair's_order": {"agree": 3, "disagree": 0}, "mean_difference": -1.44, "mean_absolute_difference_as_percent_of_the_mean_size": 36.4, "mean_absolute_difference_in_changes_between_members_as_percent_of_their_mean_size": 28.6}, "r²SCAN with spin–orbit coupling against r²SCAN": {"on_each_member's_sign": {"agree": 3, "disagree": 0}, "on_each_pair's_order": {"agree": 3, "disagree": 0}, "mean_difference": 0.817, "mean_absolute_difference_as_percent_of_the_mean_size": 22.3, "mean_absolute_difference_in_changes_between_members_as_percent_of_their_mean_size": 24.6}}}, {"quantity": "the mean weak-field Hall coefficient at 295 K, for equal relaxation times, in 1e-10 m³/C", "methods_and_checks": ["Plane-wave PAW DFT, on perfect crystals at zero pressure, some of which may really be disordered, or stable only at another pressure or temperature. The main method is r²SCAN. Every method takes the main one's 0 K lattice. The transport is semiclassical, and the scattering isn't calculated: all states are assumed to have equal times. The mean is a third of the Hall tensor's trace, and is negative for electrons. Our Hall coefficients missed their lab check, which was fixed beforehand for equal paths. In 15 nonmagnetic compounds at room temperature, two of them silicides and none an aluminide, the main method's differed from the measured ones by a median 59%, with one sign wrong, and 5 of 14 elements' signs were wrong too. For equal times the compounds' differed by 57%, with no sign wrong. With the phonons' own scattering they differed by 39%, with no sign wrong, in the 14 that gave a value. Most of the measurements are of films or were read off figures, and three doubtful ones were left out. Other studies of three of our worst misses, which we looked for only afterwards, differ from those used by up to tenfold and lie nearer to ours, so these figures may overstate our errors up to twofold."], "members": [{"member": "TiRuSi (Ima2)", "note": "In HSE06 the program warned of a possible lower state, with a gap or unpaired spins, though true metals can get that warning too. None was searched for. For a field along at least one axis, the Hall coefficient's sign depends on the scattering. In r²SCAN its bands' parts of the mean Hall coefficient for equal paths nearly cancel, so unequal scattering could change even its sign. In r²SCAN its ρλ differs 3.6-fold between directions, so a polycrystal's Hall coefficient can lie far from this mean.", "r²SCAN": -0.208, "PBEsol": 0.102, "LAK": -0.406, "HSE06": -3.43, "r²SCAN with spin–orbit coupling": -0.311}, {"member": "HfRuSi (Ima2)", "note": "In HSE06 the program warned of a possible lower state, with a gap or unpaired spins, though true metals can get that warning too. None was searched for. In r²SCAN its ρλ differs 5.5-fold between directions, so a polycrystal's Hall coefficient can lie far from this mean.", "r²SCAN": 2.55, "PBEsol": 2.6, "LAK": 2.21, "HSE06": 2.08, "r²SCAN with spin–orbit coupling": 2.87}, {"member": "TaRuSi (Ima2)", "note": "In HSE06 the program warned of a possible lower state, with a gap or unpaired spins, though true metals can get that warning too. None was searched for. In r²SCAN its ρλ differs 4.7-fold between directions, so a polycrystal's Hall coefficient can lie far from this mean.", "r²SCAN": -6.4, "PBEsol": -6.32, "LAK": -6.26, "HSE06": -4.12, "r²SCAN with spin–orbit coupling": -3.49}], "agreement": {"margin": 0.05, "all methods": {"on_each_member's_sign": {"agree": 2, "disagree": 1}, "on_each_pair's_order": {"agree": 3, "disagree": 0}}, "PBEsol against r²SCAN": {"on_each_member's_sign": {"agree": 2, "disagree": 1}, "on_each_pair's_order": {"agree": 3, "disagree": 0}, "mean_difference": 0.147, "mean_absolute_difference_as_percent_of_the_mean_size": 4.8, "mean_absolute_difference_in_changes_between_members_as_percent_of_their_mean_size": 2.9}, "LAK against r²SCAN": {"on_each_member's_sign": {"agree": 3, "disagree": 0}, "on_each_pair's_order": {"agree": 3, "disagree": 0}, "mean_difference": -0.133, "mean_absolute_difference_as_percent_of_the_mean_size": 7.4, "mean_absolute_difference_in_changes_between_members_as_percent_of_their_mean_size": 5.4}, "HSE06 against r²SCAN": {"on_each_member's_sign": {"agree": 3, "disagree": 0}, "on_each_pair's_order": {"agree": 3, "disagree": 0}, "mean_difference": -0.471, "mean_absolute_difference_as_percent_of_the_mean_size": 65.2, "mean_absolute_difference_in_changes_between_members_as_percent_of_their_mean_size": 61.5}, "r²SCAN with spin–orbit coupling against r²SCAN": {"on_each_member's_sign": {"agree": 3, "disagree": 0}, "on_each_pair's_order": {"agree": 3, "disagree": 0}, "mean_difference": 1.04, "mean_absolute_difference_as_percent_of_the_mean_size": 36.4, "mean_absolute_difference_in_changes_between_members_as_percent_of_their_mean_size": 33.7}}}, {"quantity": "the transverse magnetoresistance at 295 K, in 10 T and for a path of 10 nm, in %", "methods_and_checks": ["Plane-wave PAW DFT, on perfect crystals at zero pressure, some of which may really be disordered, or stable only at another pressure or temperature. The main method is r²SCAN. Every method takes the main one's 0 K lattice. The transport is semiclassical, and the scattering isn't calculated: all states are assumed to have equal paths. It's a mean over three axes at right angles, and has no lab check."], "members": [{"member": "TiRuSi (Ima2)", "note": "In HSE06 the program warned of a possible lower state, with a gap or unpaired spins, though true metals can get that warning too. None was searched for.", "r²SCAN": 1.7, "PBEsol": 1.7, "LAK": 1.7, "HSE06": 1.7, "r²SCAN with spin–orbit coupling": 1.6}, {"member": "HfRuSi (Ima2)", "note": "In HSE06 the program warned of a possible lower state, with a gap or unpaired spins, though true metals can get that warning too. None was searched for.", "r²SCAN": 1.9, "PBEsol": 1.9, "LAK": 1.8, "HSE06": 1.7, "r²SCAN with spin–orbit coupling": 1.8}, {"member": "TaRuSi (Ima2)", "note": "In HSE06 the program warned of a possible lower state, with a gap or unpaired spins, though true metals can get that warning too. None was searched for.", "r²SCAN": 2.9, "PBEsol": 3.0, "LAK": 2.6, "HSE06": 2.2, "r²SCAN with spin–orbit coupling": 3.0}], "agreement": {"margin": 0.01, "all methods": {"on_each_member's_sign": {"agree": 3, "disagree": 0}, "on_each_pair's_order": {"agree": 2, "disagree": 0, "too_close_to_tell": 1}}, "PBEsol against r²SCAN": {"on_each_member's_sign": {"agree": 3, "disagree": 0}, "on_each_pair's_order": {"agree": 3, "disagree": 0}, "mean_difference": 0.0333, "mean_absolute_difference_as_percent_of_the_mean_size": 1.5, "mean_absolute_difference_in_changes_between_members_as_percent_of_their_mean_size": 8.3}, "LAK against r²SCAN": {"on_each_member's_sign": {"agree": 3, "disagree": 0}, "on_each_pair's_order": {"agree": 3, "disagree": 0}, "mean_difference": -0.133, "mean_absolute_difference_as_percent_of_the_mean_size": 6.2, "mean_absolute_difference_in_changes_between_members_as_percent_of_their_mean_size": 25.0}, "HSE06 against r²SCAN": {"on_each_member's_sign": {"agree": 3, "disagree": 0}, "on_each_pair's_order": {"agree": 2, "disagree": 0, "too_close_to_tell": 1}, "mean_difference": -0.3, "mean_absolute_difference_as_percent_of_the_mean_size": 13.8, "mean_absolute_difference_in_changes_between_members_as_percent_of_their_mean_size": 58.3}, "r²SCAN with spin–orbit coupling against r²SCAN": {"on_each_member's_sign": {"agree": 3, "disagree": 0}, "on_each_pair's_order": {"agree": 3, "disagree": 0}, "mean_difference": -0.0333, "mean_absolute_difference_as_percent_of_the_mean_size": 4.6, "mean_absolute_difference_in_changes_between_members_as_percent_of_their_mean_size": 16.7}}}]}